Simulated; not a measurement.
{"fragment": "CH2CH(CH)O", "formula": "C3H4O", "face": "Mo(111)", "about": "Part of a network of reactions for the thermal atomic layer deposition of Mo on itself. The slab was cut from the crystal at rev-vdW-DF2's lattice (a = 3.149 Å), and is 9.7 Å thick, with its lowest 50% of atoms held. In rev-vdW-DF2 its surface energy is 8% above that of the lowest face that was tried, (110). In rev-vdW-DF2's tests of this slab with Cl, CO and an adatom, a finer k-mesh than the energies' moved an energy of adsorption by up to 0.03 eV (1.5%), a wider cell (where the site was the same) by 0.010 eV (0.6%), and more held layers by 0.06 eV (3.7%), where the percentages are of those energies' mean size.", "method": "Plane-wave PAW DFT. rev-vdW-DF2 made the structures and vibrations, from starts that learned potentials proposed, and r²SCAN+rVV10, optB88-vdW and RPBE are single points on those structures. optB88-vdW is close kin to rev-vdW-DF2, so their agreement shows little, and RPBE has no dispersion, so it binds large fragments too weakly. A star marks what is adsorbed. Each fragment is alone in its cell on a clean face, where a film that grows is crowded and rough. Energies are electronic, with no zero-point energy unless they say so. The slab is Mo84, with its lowest 42 atoms held, in a cell of 1.20 nm² by 25 Å, with a dipole correction. Its k-mesh is 2×2 shifted for structures and 3×3 shifted for energies, which are extrapolated from a Gaussian smearing of 0.2 eV. Each energy had a search for lower electronic states. rev-vdW-DF2's also tested for a magnet, and the other methods have spin only where it found one. Free molecules and solids were relaxed in rev-vdW-DF2 too, in cells and meshes of their own, and each method has one cutoff for them and the slab. Atoms count as bonded within 1.22 times the sum of their covalent radii plus 0.1 Å, and hollows of different stacking aren't told apart. Wavenumbers are with the slab held still, so by the reduced mass the stretch of a bond to one of its atoms is too low, by up to about half where that atom is much the lighter.", "search": "The learned potential PET-MAD relaxed 112 starts, which were made by docking it at random sites. It then tried 64 changes to the lowest. Another learned potential relaxed 144 more starts. DFT relaxed 5 of the proposed structures.", "known_errors": ["Against 9 binding energies of H, O and small molecules on Ru, Rh and Ir, derived from measurements, the mean absolute error was 0.33 eV (29% of the mean size) in rev-vdW-DF2, 0.49 (43%) in r²SCAN+rVV10, 0.33 (29%) in optB88-vdW and 0.29 (25%) in RPBE. In rev-vdW-DF2, all of them were too strong. RPBE's error is mostly that of NH₃ and two alkanes, which it binds too weakly or not at all. In rev-vdW-DF2, 7 differences between them of over 0.2 eV (0.61 on average) were 25% off, and 100% had the right sign. So rev-vdW-DF2 missed our pass mark (0.2 eV and 25%, with differences under 50% off and 85% right in sign). Trends between faces are barely tested. No measured case had a halogen, a precursor or a large ligand, or was on Mo or a compound.", "A random 75 early fragments were searched again, about three times as hard and from another seed. In rev-vdW-DF2 that found a state over 0.1 eV lower (3% of a mean formation energy) in 6 of them, by at most 0.8 eV. The larger ones among them had had about 50 to 65 starts on PET-MAD, where later ones have 112."], "first_starts_that_became_something_else_on_PET-MAD": {"CH2C(CH)O* + H*": 13, "cyclo[CH(O)CH2CH]*": 9, "CHCHO* + CH2*": 6, "CH2CHCHO*": 5, "others": 10}, "formation_energy_eV": {"reaction": "3 CH4(g) + H2O(g) → CH2CH(CH)O* + 5 H2(g)", "rev-vdW-DF2": 1.89, "r²SCAN+rVV10": 2.02, "optB88-vdW": 1.89, "RPBE": 3.5, "range": "1.61 eV, 69% of their mean size (0.13 eV without RPBE)", "signs": "agree"}, "in_rev-vdW-DF2": {"bonded": "C to 3 Mo (×2); O to 2 Mo", "bonds_to_the_slab_Å": {"C1–Mo(s)": [2.22, 2.3, 2.41], "C5–Mo(s)": [2.36, 2.53, 2.6], "O8–Mo(s)": [2.11, 2.2]}, "own_bonds_Å": {"C1–H2": 1.11, "C1–C3": 1.54, "C3–H4": 1.11, "C3–C5": 1.54, "C5–H6": 1.11, "C5–H7": 1.12, "C3–O8": 1.49}, "bader_charge_e": -1.83, "bader_charges_e": {"C1": -0.72, "H2": -0.01, "C3": 0.42, "H4": 0.02, "C5": -0.45, "H6": 0.0, "H7": -0.02, "O8": -1.07}, "work_function_eV": {"clean": 4.27, "with_it": 4.01}, "d_band_centre_of_the_bonded_atoms_when_clean_eV": -0.15, "largest_move_of_a_slab_atom_Å": 0.23, "wavenumbers_cm-1": "127 185 216 309 330 346 397 435 482 600 633 741 839 949 1001 1043 1127 1237 1261 1369 2716 2812 2861 2894", "poses_and_their_eV_above_it_on_the_structures_mesh": [["C to 3 Mo (×2); O to 2 Mo", 0.0], ["C to 3 Mo; C to 2 Mo; O to 2 Mo", 0.02], ["C to 4 Mo; H to 1 Mo; C to 1 Mo (×2); O to 2 Mo", 0.03], ["C to 4 Mo; H to 1 Mo; C to 1 Mo; C to 2 Mo; O to 2 Mo", 0.03], ["C to 4 Mo; H to 1 Mo; C to 2 Mo; O to 1 Mo", 0.08]], "structure_Å": "C1 0.00 0.00 1.15; H2 0.44 0.54 2.01; C3 -0.87 -1.15 1.70; H4 -1.01 -0.98 2.78; C5 -0.27 -2.55 1.46; H6 -0.81 -3.31 2.06; H7 0.74 -2.60 1.96; O8 -2.26 -1.19 1.18; Mo(s) 0.89 0.86 -0.70; Mo(s) -1.56 1.29 0.06; Mo(s) 1.58 -1.48 0.09; Mo(s) 0.04 -3.49 -0.68; Mo(s) -2.41 -2.98 0.05; Mo(s) -3.29 -0.58 -0.66"}, "run_times": ["a search for a fragment's poses with the learned potential PET-MAD (92 atoms): 413 s on 16 vCPUs (AMD EPYC).", "relaxations with a learned potential, and not DFT (92 atoms): 24 s on one shared H100.", "rev-vdW-DF2 relaxation of a slab, 6 runs (84 to 92 atoms): 71 to 209 s each on 16 vCPUs (AMD EPYC, Intel Xeon).", "rev-vdW-DF2 single point on a slab, with a search for lower electronic states, 4 runs (84 to 92 atoms): 55 to 1,266 s each on 16 vCPUs (AMD EPYC, Intel Xeon).", "r²SCAN+rVV10 single point on a slab, with a search for lower electronic states, 2 runs (84 to 92 atoms): 183 to 499 s each on 16 vCPUs (AMD EPYC, Intel Xeon).", "optB88-vdW single point on a slab, with a search for lower electronic states, 2 runs (84 to 92 atoms): 81 to 115 s each on 16 vCPUs (AMD EPYC, Intel Xeon).", "RPBE single point on a slab, with a search for lower electronic states, 2 runs (84 to 92 atoms): 78 to 168 s each on 16 vCPUs (AMD EPYC, Intel Xeon).", "rev-vdW-DF2 force constants of an adsorbate by finite differences in the DFT code, 2 runs (92 atoms): 536 to 627 s each on 16 vCPUs (AMD EPYC)."]}